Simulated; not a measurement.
{"formula": "TcCl3", "space_group": "R-3m", "property": "a calculation that gave no result", "of": {"calculation": "the phonons' Boltzmann equation", "settings": {"functional": "r2SCAN", "temperature": 300, "grain": 100}}, "method": {"name": "the phonons' Boltzmann equation, for the crystal as relaxed in r²SCAN+rVV10", "program": "dft"}, "notes": ["The remaining notes are on the crystal's structure and ground state.", "Without a U, the gap in r²SCAN+rVV10 of a compound with moments on an open d shell can be several times too narrow.", "r²SCAN+rVV10 can choose the wrong magnetic order, or give one to a crystal that really has none."], "caution": "The crystal's structure or ground state is in some doubt; see the notes after the results.", "structure": {"cell": {"a": 10.191, "c": 19.999}, "sites": [["Tc", "18h", 0.0797, 0.9203, 0.2731], ["Cl", "18h", 0.1051, 0.8949, 0.1632], ["Cl", "18h", 0.1056, 0.8944, 0.3898], ["Cl", "18h", 0.1556, 0.8444, 0.7239]], "relaxed_in": "r²SCAN+rVV10", "starting_structure": "a measured one from the Crystallography Open Database"}, "ground_state": {"method": "r²SCAN+rVV10", "program": "dft", "energy_above_hull_meV_per_atom": 0, "magnetic_order": "antiferromagnetic"}, "notes_on_the_results": {"notes": ["The conductivity isn't settled, since in 2 of the first 2 pairs of displaced supercells the electrons settled with other magnetic moments than the crystal's at rest.", "The remaining notes are on the crystal's structure and ground state.", "In its magnetic order, a distortion strains the crystal by up to 0.4% and shifts atoms by up to 0.04 Å, which is averaged out in the structure that is given."]}, "run_times": {"this_calculation": ["Drawing of randomly displaced supercells: 2 s on 4 vCPUs (AMD EPYC).", "r²SCAN+rVV10 single point, 4 runs (4 k-points, spin-polarised): from 58 s (72 atoms) to 3.8 min (120 atoms) on 16 vCPUs (AMD EPYC), summing to 9.6 min.", "Together these used 2.6 vCPU-hours."]}}